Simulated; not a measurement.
{"formula": "Mn", "space_group": "I-43m", "property": "thermal expansion", "method": {"name": "the quasi-harmonic approximation to first order (Grüneisen's relation), by finite displacements in r²SCAN", "program": "The DFT code for the forces and stresses, with our own scripts for the phonons and their sums", "known_error": "In our test of r²SCAN on 24 metals, mostly elements, the mean coefficient near 300 K was typically 10% from the measured one, and nine in ten were within 27%."}, "notes": ["The phonons are frozen waves at one special wavevector, in a supercell of 58 atoms, with the crystal pulled and pushed by up to 0.8%.", "The modes and the stiffness are kept as at 0 K, so above 300 K a real crystal's coefficient usually rises further than these do.", "The full quasi-harmonic approximation, which lets the crystal soften as it swells, is no surer than the first order. Here the full approximation takes each frequency as a straight line in the strain. In our test on seven cubic crystals, a fifth to a third of its rise over the first-order value came from that simplification.", "The listed modes are at the volume of 0 K, and their Grüneisen parameters are for pressure from all sides. A single mode's is less sure than a group's, above all at a low frequency.", "Left out are defects, melting and other changes of phase, and any anharmonicity beyond the modes' shift with strain.", "The spins are held in their order of 0 K at every temperature, so the change of volume as that order is lost, as in Invar, is left out too, as is their heat capacity.", "In our test the first-order coefficient in plain r²SCAN was 15% too low for Ti, and 11% for Cu.", "In our test of r²SCAN on magnetic metals, the mean coefficient was 1% too high for Fe, 18% too high for Co, 19% too low for Ni (against values from memory), and 2.4 times the measured one for Cr, which is near its Néel point.", "A mean coefficient is over the directions, and at one temperature unless a range is named. The bulk moduli are Reuss's bound. Those at 0 and 300 K are the static lattice's at those temperatures' volumes, so they have only the softening that comes from swelling. The modes are grouped by frequency, and their Grüneisen parameters are weighted by heat capacity. Those, the thermal pressures and any compliances are at the volume of 0 K with zero-point motion, and the mean coefficient is the thermal pressure over three times the modulus there.", "The remaining notes are on the crystal's structure and ground state.", "A real form can lie above another if it is made at high pressure or temperature. DFT can also misrank two forms, as r²SCAN puts rutile above anatase, and hcp Co above bcc.", "r²SCAN can give a metal moments that are too large, or that the real one lacks, and can choose the wrong order.", "r²SCAN's large moments on Mn made several metals' volumes over 5% too large in our tests."], "caution": "Some of these results are doubtful; see the notes after them.", "values": {"mean_linear_expansion_at_300_K_1e-6_per_K": 17.9, "mean_linear_expansion_by_temperature_1e-6_per_K": {"100 K": 11.8, "200 K": 16.7, "300 K": 17.9, "400 K": 18.4, "500 K": 18.6, "700 K": 18.7, "1000 K": 18.8, "1300 K": null}, "mean_linear_expansion_from_300_to_1000_K_1e-6_per_K": 18.6, "fully_quasi_harmonic_expansion_at_300_K_1e-6_per_K": 19.1, "electrons_part_of_expansion_1e-6_per_K": -0.1, "mean_gruneisen_parameter_at_300_K": 1.22, "mean_frequency_by_third_of_the_modes_cm-1": {"lowest": 107, "middle": 170, "highest": 240}, "gruneisen_parameter_by_third_of_the_modes": {"lowest": 1.2, "middle": 1.4, "highest": 1.2}, "part_of_mean_expansion_by_third_of_the_modes_1e-6_per_K": {"lowest": 6.1, "middle": 6.5, "highest": 5.4}, "thermal_pressure_at_300_K_MPa_per_K": 3.4, "zero_point_swelling_percent_of_volume": 0.71, "volume_at_300_K_Å3_per_atom": 14.56, "density_at_300_K_g_per_cm3": 6.26, "static_bulk_modulus_GPa": 64, "bulk_modulus_at_0_K_GPa": 63, "bulk_modulus_at_300_K_GPa": 61, "heat_capacity_at_constant_pressure_at_300_K_J_per_K_mol_atoms": 24.5, "specific_heat_at_300_K_J_per_g_K": 0.446, "electrons_part_of_heat_capacity_J_per_K_mol_atoms": 0.6, "calculated_wavevectors": [{"at": "N", "modes_as_cm-1_and_gruneisen_parameter": [[52, 0.7], [54, 1.4], [75, 1.1], [82, 1.1], [83, 0.9], [84, 0.8], [93, 1.2], [94, 1.1], [99, 1.2], [99, 1.1], [100, 1.5], [102, 1.4], [106, 1.3], [113, 1.0], [113, 1.2], [115, 1.4], [116, 1.2], [118, 1.5], [120, 1.1], [122, 1.4], [124, 1.4], [126, 1.2], [127, 1.6], [127, 1.4], [129, 1.2], [132, 1.3], [133, 1.3], [137, 1.2], [140, 1.2], [143, 1.3], [147, 1.2], [147, 1.2], [154, 1.3], [154, 1.4], [156, 1.1], [156, 1.3], [160, 1.3], [161, 1.4], [163, 1.3], [164, 1.4], [164, 1.5], [164, 1.3], [167, 1.3], [168, 1.3], [170, 1.45], [171, 1.52], [175, 1.12], [176, 1.24], [182, 1.19], [183, 1.42], [184, 1.34], [186, 1.41], [187, 1.14], [188, 1.76], [189, 1.45], [190, 1.6], [191, 1.63], [194, 1.28], [199, 2.18], [200, 1.13], [202, 1.43], [204, 0.99], [208, 1.1], [210, 1.16], [216, 1.23], [219, 1.15], [223, 1.21], [227, 1.32], [230, 1.22], [241, 1.16], [242, 1.19], [247, 1.31], [247, 1.25], [247, 1.13], [248, 1.08], [249, 1.13], [249, 1.3], [251, 1.28], [252, 1.13], [253, 1.2], [254, 1.12], [256, 1.23], [263, 1.25], [275, 0.88], [278, 0.95], [279, 0.95], [294, 0.95]]}]}, "measured": ["The measured heat capacity is 26.23 J/(K·mol of atoms), at 298.15 K, from critically evaluated measurements (assessed by Desai, Journal of Physical and Chemical Reference Data, 1987).", "The measured linear thermal expansion is 22.7 × 10⁻⁶/K, at 293 K (assessed by Corruccini and Gniewek, NBS Monograph 29, 1961).", "A measured heat capacity also includes any share of the spins.", "Measured: Grüneisen parameter 2.42 (expansion).", "Measured: Grüneisen parameter 2.42 (derived from expansion, compressibility and heat capacity).", "Measured: bulk modulus 125 GPa (cubic, 293 K, adiabatic).", "Measured: bulk modulus 123.56 GPa (298 K).", "Measured: bulk modulus 120 GPa (α).", "Measured: density 7.5 g/cm³ (α, 293 K).", "Measured: density 7.44 g/cm³ (alpha, 293 K).", "Measured: density 7.43 g/cm³ (α, 298 K).", "Measured: heat capacity 26.4 J/(mol K) (α-Mn, 300 K).", "Measured: heat capacity 25.3 J/(mol K) (273 to 373 K).", "Measured: heat capacity 26.32 J/(mol K) (alpha, 298 K).", "Measured: linear thermal expansion coefficient 23 10⁻⁶/K.", "Measured: linear thermal expansion coefficient 21.7 10⁻⁶/K (α-Mn, 273 to 373 K).", "Measured: linear thermal expansion coefficient 22 10⁻⁶/K (complex bcc, 293 K).", "Measured: volume 12.21 Å³/atom (298 K, diffraction).", "Measured: volume 12.20 Å³/atom (diffraction)."], "structure": {"cell": {"a": 9.396}, "sites": [["Mn", "2a", 0, 0, 0], ["Mn", "8c", 0.1697, 0.1697, 0.1697], ["Mn", "24g", 0.0966, 0.0966, 0.7104], ["Mn", "24g", 0.1417, 0.1417, 0.4574]], "relaxed_in": "r²SCAN", "starting_structure": "a measured one from the Crystallography Open Database"}, "ground_state": {"method": "r²SCAN", "program": "dft", "energy_above_hull_meV_per_atom": 119, "magnetic_order": "ferrimagnetic"}, "notes_on_the_results": {"notes": ["As a check, another set that samples the zone more coarsely (one special wavevector, in a supercell of 58 atoms) gives a mean coefficient of 18.1 × 10⁻⁶/K and a mean Grüneisen parameter of 1.23. Both sets were chosen by the learned potential PET-OMat, which gives 11.9 × 10⁻⁶/K for the mean coefficient, on a structure that the potential relaxed and DFT didn't.", "By 1300 K its mean length has changed by over 1.7%, beyond which this first-order theory isn't trusted. At face value, and if the crystal stays solid, its mean coefficient is 18.7 × 10⁻⁶/K at 1300 K, which isn't counted as a result.", "In the coarser set of wavevectors, the Grüneisen parameters of the groups of modes differ by up to 0.03, and their mean frequencies by up to 1%.", "No mode at these wavevectors has a negative Grüneisen parameter.", "In DFT the crystal has no imaginary mode at the wavevectors that were calculated for these numbers, near the volume that zero-point motion gives it. The electrons are smeared by 0.25 eV, which can hide an instability that comes from states near the Fermi level. The crystal is stable throughout the zone in the learned potential PET-OMat, on a structure that the potential relaxed and DFT didn't.", "A separate calculation of its harmonic spectrum, by frozen waves, found no imaginary mode at its own wavevectors.", "The remaining notes are on the crystal's structure and ground state.", "Its volume ends 17% larger than in the measured structure from which it began, which is beyond the usual error.", "Another structure of this formula, in space group Im-3m, lies 119 meV per atom below the crystal."]}, "run_times": {"this_property": ["The learned potential PET-OMat, relaxation, and quasi-harmonic phonons in supercells (29-atom unit cell): 4.3 min on 4 vCPUs (AMD EPYC).", "r²SCAN single point, 76 runs (spin-polarised): from 51 s (29 atoms, 5×5×5 k-mesh) to 31 min (58 atoms, 32 k-points) on 16 vCPUs, summing to 8.8 h.", "Together these used 142 vCPU-hours."]}}